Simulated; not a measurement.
{"formula": "IrBiAs", "space_group": "P2_1/c", "property": "Mössbauer parameters", "of": {"nucleus": "193Ir"}, "method": {"name": "r²SCAN", "program": "dft", "known_error": "These runs use's own PAW data, which differ from the ground state's."}, "notes": ["Spin–orbit coupling is left out, which can move the gradients at and beside Ir and Bi. In our tests it moved some heavy elements' by next to nothing, and Bi's in Bi₂Se₃ by over half.", "The remaining notes are on the crystal's structure and ground state.", "Without spin–orbit coupling, the gap in r²SCAN of a compound of Pb, Bi or Po can be far wider than the real one, as it is in PbTe and Bi₂Te₃."], "structure": {"cell": {"a": 6.546, "b": 6.465, "c": 6.573, "beta": 113.89}, "sites": [["Ir", "4e", 0.2051, 0.0162, 0.2018], ["Bi", "4e", 0.3464, 0.6293, 0.1345], ["As", "4e", 0.1484, 0.139, 0.8288]], "relaxed_in": "r²SCAN", "starting_structure": "a calculated one from the Alexandria database"}, "values": {"sites": {"Ir": {"isomer_shift_mm_per_s": -0.49, "quadrupole_splitting_mm_per_s": 1.64, "Vzz_1e21_V_per_m2": 9.97, "asymmetry": 0.65, "Vzz_axis": "at 50° to its shortest bond (to As)"}}}, "ground_state": {"method": "r²SCAN", "program": "dft", "energy_above_hull_meV_per_atom": 0, "magnetic_order": "none"}, "notes_on_the_results": {"notes": ["The parameters are for atoms at rest. Velocities are for the γ ray of 73 keV. The splitting has the sign of eQVzz, for the ground level's tabulated quadrupole moment Q of +751 mb (Stone, IAEA, INDC(NDS)-0833, 2021).", "By Löwdin's projections in the DFT code, Ir's d orbitals hold 8.07 electrons, and dxy + dx²−y² − (dxz + dyz)/2 − dz² is +0.04, with z along the axis of Vzz. These counts move charge from anions to cations, so they compare only between sites with like neighbours, and to about 0.03 electron. A positive imbalance makes Vzz more positive, but uneven p orbitals, which aren't counted, often outweigh it.", "The isomer shift is against Ir metal, from the density at the nucleus by a straight line that is fitted to the measured shifts of 7 sites. So few sites make the known error itself unsure, and five of them are complex ions, which we calculated in salts of our own choice."]}, "run_times": {"this_property": ["r²SCAN single point with electric field gradients (12 atoms, 144 k-points): 49 s on 4 vCPUs (Intel Xeon).", "r²SCAN single point (12 atoms, 144 k-points): 40 s on 4 vCPUs (AMD EPYC).", "Together these used 5.9 vCPU-minutes."]}}